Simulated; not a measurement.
{"series": "Loss of SMe from Bi(SMe)Z2 as a radical, in the gas", "what_changes": "the ligand Z, which stays", "about": "These values are gathered from the members' own records, and the series may have further members that aren't given here. A pair of members is compared in the methods that have both. The methods disagree on it if two put it in opposite orders, each by more than any stated margin, and it's otherwise too close to tell if one is within that margin. Signs are counted likewise. A percentage is null where the mean size is within the margin. Agreement between methods doesn't show that they're right.", "quantities": [{"quantity": "the reaction's enthalpy at 298 K, in kJ/mol", "methods_and_checks": ["Single points, in Gaussian bases, on PBE0-D3(BJ) structures, with shared vibrational and spin–orbit terms. CCSD(T) is in a triple-zeta basis, with MP2's correction to quadruple zeta. A member may never have been made. The check that follows covers only the members that are marked as within it. On 36 measured main-group bond enthalpies (nearly all to H, halogens or alkyls, and none of them to Ga or In), ωB97M-V is off by a mean of 10 kJ/mol (3.1%), and passes the marks that were set beforehand."], "members": [{"member": "BiH2(SMe) (Z = H)", "ωB97M-V": 203.7, "PBE0-D3(BJ)": 208.1, "r²SCAN-D4": 201.0, "ωB97M(2)": 208.5, "CCSD(T)": 205.4}, {"member": "BiMe2(SMe) (Z = Me)", "ωB97M-V": 220.1, "PBE0-D3(BJ)": 223.3, "r²SCAN-D4": 216.7, "ωB97M(2)": 225.7, "CCSD(T)": 222.8}, {"member": "BiCl2(SMe) (Z = Cl)", "ωB97M-V": 210.0, "PBE0-D3(BJ)": 215.9, "r²SCAN-D4": 211.8, "ωB97M(2)": 217.3, "CCSD(T)": 215.3}, {"member": "Bi(SMe)3 (Z = SMe, methanethiolato)", "ωB97M-V": 206.3, "PBE0-D3(BJ)": 210.7, "r²SCAN-D4": 204.2, "ωB97M(2)": 213.4, "CCSD(T)": 210.6}], "agreement": {"margin": 4.0, "all methods": {"on_each_member's_sign": {"agree": 4, "disagree": 0}, "on_each_pair's_order": {"agree": 4, "disagree": 0, "too_close_to_tell": 2}}, "PBE0-D3(BJ) against ωB97M-V": {"on_each_member's_sign": {"agree": 4, "disagree": 0}, "on_each_pair's_order": {"agree": 4, "disagree": 0, "too_close_to_tell": 2}, "mean_difference": 4.48, "mean_absolute_difference_as_percent_of_the_mean_size": 2.1, "mean_absolute_difference_in_changes_between_members_as_percent_of_their_mean_size": 15.3}, "r²SCAN-D4 against ωB97M-V": {"on_each_member's_sign": {"agree": 4, "disagree": 0}, "on_each_pair's_order": {"agree": 4, "disagree": 0, "too_close_to_tell": 2}, "mean_difference": -1.6, "mean_absolute_difference_as_percent_of_the_mean_size": 1.2, "mean_absolute_difference_in_changes_between_members_as_percent_of_their_mean_size": 30.6}, "ωB97M(2) against ωB97M-V": {"on_each_member's_sign": {"agree": 4, "disagree": 0}, "on_each_pair's_order": {"agree": 4, "disagree": 0, "too_close_to_tell": 2}, "mean_difference": 6.2, "mean_absolute_difference_as_percent_of_the_mean_size": 3.0, "mean_absolute_difference_in_changes_between_members_as_percent_of_their_mean_size": 17.0}, "CCSD(T) against ωB97M-V": {"on_each_member's_sign": {"agree": 4, "disagree": 0}, "on_each_pair's_order": {"agree": 4, "disagree": 0, "too_close_to_tell": 2}, "mean_difference": 3.5, "mean_absolute_difference_as_percent_of_the_mean_size": 1.7, "mean_absolute_difference_in_changes_between_members_as_percent_of_their_mean_size": 23.4}}}, {"quantity": "the length of the bond that breaks, in Å", "methods_and_checks": ["Relaxed in PBE0-D3(BJ), in the DFT code. On 33 measured gas-phase bond lengths, PBE0-D3(BJ) is off by a mean of 0.009 Å (0.5%), and passes the marks that were set beforehand."], "members": [{"member": "BiH2(SMe) (Z = H)", "PBE0-D3(BJ)": 2.504}, {"member": "BiMe2(SMe) (Z = Me)", "PBE0-D3(BJ)": 2.518}, {"member": "BiCl2(SMe) (Z = Cl)", "PBE0-D3(BJ)": 2.48}, {"member": "Bi(SMe)3 (Z = SMe, methanethiolato)", "PBE0-D3(BJ)": 2.52}]}]}